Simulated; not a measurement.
{"fragment": "H", "formula": "H", "covered_by": "CH3*, 7 in the cell, or 6.5 a nm²", "face": "RuAl(100)", "about": "Part of a network of reactions for the thermal atomic layer deposition of RuAl on itself. The slab was cut from the crystal at rev-vdW-DF2's lattice (a = 2.993 Å), and is 8.8 Å thick, with its lowest 57% of atoms held and Al outermost. In rev-vdW-DF2 it had the lowest surface energy of 8 endings of 5 low-index faces that aren't polar, each in its smallest cell, at chemical potentials midway between those of the film's equilibria with its two neighbouring solids. In rev-vdW-DF2's tests of this slab with Cl, CO and an adatom, a finer k-mesh than the energies' moved an energy of adsorption by up to 0.02 eV (0.9%), a wider cell (where the site was the same) by 0.02 eV (0.9%), and more held layers by 0.02 eV (1.2%), where the percentages are of those energies' mean size.", "method": "Plane-wave PAW DFT in our DFT code. rev-vdW-DF2 made the structures and vibrations, from starts that learned potentials proposed, and r²SCAN+rVV10, optB88-vdW and RPBE are single points on those structures. optB88-vdW is close kin to rev-vdW-DF2, so their agreement shows little. RPBE has no dispersion, so it binds large fragments too weakly, to the slab and to each other. A star marks what is adsorbed. Energies are electronic, with no zero-point energy unless they say so. PET-MAD ran with D3 dispersion. The slab is Al48Ru36, with its lowest 48 atoms held, in a cell of 1.07 nm² by 25 Å, with a dipole correction. Its k-mesh is 2×2 shifted for structures and 3×3 for energies, which are extrapolated from a Gaussian smearing of 0.2 eV. Each energy had a search for lower electronic states. rev-vdW-DF2's also tested for a magnet, and the other methods have spin only where it found one. In a bond or a structure the slab's atoms are marked (s) and the layer's (l), and z is from the slab's highest atom under the layer alone. Atoms count as bonded within 1.22 times the sum of their covalent radii plus 0.1 Å, and hollows of different stacking aren't told apart. Wavenumbers are with the slab held still, so by the reduced mass the stretch of a bond to one of its atoms is too low, by up to about half where that atom is much the lighter. The layer is held still too, so the stretch of a heavy atom's bond to one of its light atoms can be several times too low. The layer's copies are spectators, and whatever the equation names is added to them. Every structure has that same count, which stay whole on the slab but are arranged anew, and its energy is taken against the layer alone, as its own search arranged it, which needn't be the lowest way. What is added can squeeze the spectators into the rest of a small cell, which can cost more than on a wide face at this coverage. Only a metal atom that is added, bare or in a complex, may bond to spectators, and not if one of its ligands is their like. Any other bond to one counts as another species, and so as another step. Whether such a layer would form, or last at a process's temperature, isn't tested here.", "the_layer_alone_in_rev-vdW-DF2": {"copies_by_their_bonds": {"C to 1 Al": 7}}, "known_errors": ["Against 9 binding energies of H, O and small molecules on Ru, Rh and Ir, derived from measurements, the mean absolute error was 0.33 eV (29% of the mean size) in rev-vdW-DF2, 0.49 (43%) in r²SCAN+rVV10, 0.33 (29%) in optB88-vdW and 0.29 (25%) in RPBE. In rev-vdW-DF2, all of them were too strong. RPBE's error is mostly that of NH₃ and two alkanes, which it binds too weakly or not at all. In rev-vdW-DF2, 7 differences between them of over 0.2 eV (0.61 on average) were 25% off, and 100% had the right sign. So rev-vdW-DF2 missed our pass mark (0.2 eV and 25%, with differences under 50% off and 85% right in sign). Trends between faces are barely tested. No measured case had a halogen, a precursor or a large ligand, or was on Mo or a compound.", "That check is of clean faces. Among spectators only two values were checked, water's binding among O on Ru and CO's barrier to burning among O on Rh (with 0.44 of a layer, against the measured 0.5), and the mean absolute error was 0.18 eV (20% of the mean size) in rev-vdW-DF2, 0.33 (37%) in r²SCAN+rVV10, 0.18 (21%) in optB88-vdW and 0.27 (30%) in RPBE. These are too few for a pass.", "A lower arrangement may exist. A fragment that is no step's reactant has seldom had such a start.", "Of 161 random states and tops on covered faces, a search twice as long from another seed found one lower by over 0.1 eV for 29 (18%), by 1.12 eV at most, and only a higher one for 25. It found one for 1 of the 2 that had none.", "In 14 random cases with no spin in the narrower cells, VASP's r²SCAN+rVV10 gave the saddles' heights over their two ends within 0.008 eV of this program's on average (1.0% of their mean size), and 0.04 eV at worst."], "search": "The learned potential PET-MAD relaxed 68 starts, and then 32 changes to the lowest. One more had DFT's state on the clean face, held while the spectators settled. Some were set aside, as a spectator rose out of contact with the slab (5 starts). Another learned potential relaxed the lowest again. DFT relaxed 4 of the proposed structures.", "reaction": "0.5 H2(g) → H*", "its_energy_eV": {"covered": {"rev-vdW-DF2": -0.36, "r²SCAN+rVV10": -0.52, "optB88-vdW": -0.31, "RPBE": -0.19, "range": "0.33 eV, 96% of their mean size (0.21 eV without RPBE)", "signs": "agree"}, "clean": {"rev-vdW-DF2": -0.19, "r²SCAN+rVV10": -0.1, "optB88-vdW": -0.25, "RPBE": -0.16}}, "rise_from_the_clean_face_eV": {"rev-vdW-DF2": -0.17, "r²SCAN+rVV10": -0.42, "optB88-vdW": -0.06, "RPBE": -0.03, "range": "0.39 eV, 229% of their mean size (0.36 eV without RPBE)", "signs": "too near zero to tell"}, "in_rev-vdW-DF2": {"bonded": "H to 1 Ru", "bonded_on_the_clean_face": "H to 1 Al", "bonds_to_the_slab_Å": {"H1–Ru(s)": [1.65]}, "bader_charge_e": -0.38, "work_function_eV": {"the_layer_alone": 5.05, "with_it": 5.02}, "wavenumbers_cm-1": "518 619 1829", "to_the_nearest_spectators_Å": ["H1–C(l) 2.87", "H1–C(l) 2.87", "H1–C(l) 2.90"], "structure_Å": "H1 0.00 0.00 0.18; Ru(s) 0.01 0.01 -1.47; C(l) 0.02 -2.28 1.93; C(l) -0.62 2.19 1.94; C(l) 2.27 0.24 1.97"}, "run_times": ["a search for a fragment's layers with the learned potential PET-MAD (140 atoms): 3,608 s on 16 vCPUs (AMD EPYC).", "anneals by molecular dynamics, and relaxations with a learned potential, and not DFT (112 atoms): 121 s on one shared H100.", "relaxations with a learned potential, and not DFT, 2 runs (112 to 113 atoms): 1 s each on one shared H100.", "rev-vdW-DF2 relaxation of a slab in our DFT code, 9 runs (112 to 113 atoms): 65 to 195 s each on 16 vCPUs (AMD EPYC, Intel Xeon).", "rev-vdW-DF2 single point on a slab in our DFT code, with a search for lower electronic states, 3 runs (112 to 113 atoms): 34 to 391 s each on 16 vCPUs (AMD EPYC, Intel Xeon).", "a search for a fragment's poses with the learned potential PET-MAD (85 atoms): 38 s on 16 vCPUs (AMD EPYC).", "a search for a fragment's poses among spectators with the learned potential PET-MAD (113 atoms): 237 s on 16 vCPUs (Intel Xeon).", "a search for spectators' places around a held fragment with the learned potential PET-MAD (113 atoms): 188 s on 16 vCPUs (AMD EPYC).", "r²SCAN+rVV10 single point on a slab in our DFT code, with a search for lower electronic states, 2 runs (112 to 113 atoms): 108 to 257 s each on 16 vCPUs (AMD EPYC, Intel Xeon).", "optB88-vdW single point on a slab in our DFT code, with a search for lower electronic states, 2 runs (112 to 113 atoms): 37 to 53 s each on 16 vCPUs (AMD EPYC).", "RPBE single point on a slab in our DFT code, with a search for lower electronic states, 2 runs (112 to 113 atoms): 33 to 37 s each on 16 vCPUs (AMD EPYC).", "rev-vdW-DF2 force constants of an adsorbate by finite differences in our DFT code (113 atoms): 164 s on 16 vCPUs (Intel Xeon)."]}